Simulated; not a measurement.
{"property": "hyperfine couplings of a paramagnetic defect, as ESR and ENDOR would see them", "host": "wurtzite GaN", "formula": "GaN", "defect": "Cd on a site of Ga next to Mn on a site of Ga", "symbol": "Cd_Ga–Mn_Ga", "charge": 1, "spin_S": "1", "method": "Every coupling is calculated by DFT, and not measured, in the plane-wave PAW program VASP 6.6.1 (a patched build), with the tensors as in Szász, Hornos, Marsman and Gali (Phys. Rev. B 88, 075202). Each is under its method's name: the screened hybrid HSE06; DD-PBE0, an unscreened hybrid with a share of 1/ε∞ = 0.184 of exact exchange (with ε∞ from r²SCAN in our DFT code); the meta-GGA r²SCAN; or the GGA PBEsol. With less exact exchange a trapped carrier tends to spread further. The cell has 156 sites, on r²SCAN's lattice from our DFT code, with the Γ point alone, a cutoff of 405 eV and the PAW files Cd_GW, Ga_d_GW, Mn_pv and N. The starting structure and the spin came from an earlier search over sites, shapes and spins, in r²SCAN and HSE06 in our DFT code. HSE06 relaxed it at that spin, aiming at forces under 0.05 eV/Å. Each method was then made self-consistent at that one structure and spin, from HSE06's orbitals. To show the one k-point's error, which is probably smaller in the hybrids, PBEsol was also run on a 2×2×2 Monkhorst–Pack mesh. The contact term includes VASP's perturbative term for the core's polarisation at Mn and N, which VASP finds with a GGA's potential in every method. It leaves out the frozen core's polarisation at Cd and Ga. No zero-field splitting is given, since this method can't give one for spins on heavier atoms or on separate anions. The calculation is scalar-relativistic, with no spin–orbit coupling, and so has no g shift and no orbital term. It has no vibrations either. Nuclear spins, moments and abundances are from EasySpin's table, after Stone (IAEA INDC(NDS)-0658 and 0650).", "lab_check": "For transition-metal guests' own nuclei, the method missed its check against 28 measured couplings: HSE06's median error in a coupling's size was 39%, with 8 within 30%. DD-PBE0's was 39%, r²SCAN's 51% and PBEsol's 48%. Even the 16 d³ and d⁵ ions of V to Fe, which have little orbital moment, were all too small in size in HSE06, by 30 to 57%. The 5 d⁷ and d⁸ ions of Co, Ni and Cu, whose orbital term is left out, were all too large, by 15 to 216%. For nuclei other than transition-metal guests' own, the method passed its check against 73 measured couplings of 45 centres: HSE06's median error in a coupling's size was 7%, with 65 within 30%. DD-PBE0's was 7%, r²SCAN's 10% and PBEsol's 19%. HSE06's median error in 16 measured quadrupole couplings' sizes was 8%, and 58 of 71 centres had the point group of their source's model. Signs weren't checked, and many of the measured values were read from abstracts or from others' tables. Another 8 measured centres have no finished calculation.", "known_error": "In tests in HSE06 on a few centres, the largest coupling of the atom with the most spin changed by up to 7% in a cell twice as large (5 centres, in SiC, AlN, Si₃N₄ and HfO₂), by up to 3% with a higher cutoff and finer grids (9 centres), and by under 1% when relaxed further (10). In the first two of those tests, weaker couplings changed by up to 11% and 6%. All of those were at the Γ point. For five more centres in smaller cells of InGaZnO₄, In₂O₃ and ZnO, three of them at a mean-value point, the higher cutoff and finer grids changed none by over 4%. In narrower gaps the spin reaches further, and the errors are larger: for Se⁺ in Si, in PBEsol, 512 sites on a mesh changed the nearest Si's coupling by about 20%, and a weaker one by over a factor of two. Each PAW file was tested on a few small radicals or free ions, against all-electron X2C in PySCF in the same functional, with the coupling's operator by our own code. Each isotope below has VASP's error in a for the worst test with s-like spin, and for the worst with pure p or d spin, whose a comes from polarisation alone, where there was such a test. Those errors are percentages of the all-electron HSE06 value, and a positive one lies on the side away from zero. With p or d spin, much of r²SCAN's and PBEsol's difference from HSE06 in a is this error in the core's treatment, so b and the atoms' spins compare the functionals more fairly. The field gradients weren't tested in that way. Quadrupole couplings of B, Zn, Ga, Ge and In may be somewhat off. Searching 61 defects again, with three times the random moves, found a lower state at 7 of their 183 stable charges (4%).", "definitions": "Couplings are for H = S·A·I, with the state's whole spin S, and include the sign of the isotope's magnetic moment. The isotropic part a is the contact term. The axial part b is half of the dipolar principal value of largest size, so an axial tensor has a + 2b along its axis and a − b across it. At g = 2, 28.0 MHz splits a line by 1 mT. Vzz is the electric field gradient's principal value of largest size, and η is |Vxx − Vyy|/|Vzz|. In the methods other than HSE06, b and Vzz are from the principal values whose axes lie nearest to HSE06's. An atom's spin is the net spin, in electrons, of all the space that is nearer to it than to any other atom, so a vacancy's is shared among its neighbours. The parts by angular momentum are those within its PAW sphere, which misses much of a diffuse orbital and can take in some of a neighbour's. Places are in Å from the defect's middle. They and the axes are in the Cartesian frame of the primitive cell below. A small v is a vacancy.", "notes": ["Spin lies in the d shell of Mn. Except in high-spin d⁵ and octahedral d³, the missing orbital term can change its couplings by up to a factor of three, or even their sign."], "structure_in_HSE06": {"in_words": "One Cd lies on a 4-fold site of Ga, with 4 N at 2.15 to 2.28 Å. One Mn lies on a 4-fold site of Ga, with 4 N at 1.74 to 1.83 Å. Those two atoms are 3.24 Å apart.", "atoms_as_element_x_y_z_spin": ["Cd 0.00 -0.94 1.32 0.00", "Mn 0.00 0.94 -1.32 2.21", "N 0.00 1.14 0.41 -0.06", "N 1.50 1.80 -1.92 -0.06", "N -1.50 1.80 -1.91 -0.06", "N 0.00 -0.80 -1.88 -0.08", "N 0.00 -0.91 3.47 0.00", "N -1.77 -1.93 0.60 0.00", "N 1.77 -1.93 0.60 0.00"]}, "spin_on_all_atoms_by_element": {"HSE06": {"Cd": 0.0, "Ga": 0.1, "Mn": 2.21, "N": -0.31}, "DD-PBE0": {"Cd": 0.01, "Ga": 0.1, "Mn": 2.06, "N": -0.17}, "r²SCAN": {"Cd": 0.01, "Ga": 0.11, "Mn": 1.96, "N": -0.07}, "PBEsol": {"Cd": 0.01, "Ga": 0.12, "Mn": 1.76, "N": 0.11}, "PBEsol on the mesh": {"Cd": 0.01, "Ga": 0.12, "Mn": 1.74, "N": 0.13}}, "isotopes": {"⁵⁵Mn": {"I": "5/2", "γ/2π_MHz/T": 10.529, "Q_barn": 0.33, "natural_abundance_percent": 100.0, "tests_on_radicals": {"with pure d spin": {"all_electron_a_in_HSE06_MHz": -291, "VASP's_error_percent": {"HSE06": -9, "r²SCAN": 13, "PBEsol": 0}}}}, "¹¹¹Cd": {"I": "1/2", "γ/2π_MHz/T": -9.069, "natural_abundance_percent": 12.8, "tests_on_radicals": {"with s-like spin": {"all_electron_a_in_HSE06_MHz": -3658, "VASP's_error_percent": {"HSE06": -2, "r²SCAN": -4, "PBEsol": 2}}, "VASP's_error_in_b_in_HSE06_percent": 3}}, "⁶⁹Ga": {"I": "3/2", "γ/2π_MHz/T": 10.248, "Q_barn": 0.171, "natural_abundance_percent": 60.108, "tests_on_radicals": {"with s-like spin": {"all_electron_a_in_HSE06_MHz": 1783, "VASP's_error_percent": {"HSE06": -1, "r²SCAN": -3, "PBEsol": 0}}, "with pure p spin": {"all_electron_a_in_HSE06_MHz": -310, "VASP's_error_percent": {"HSE06": 22, "r²SCAN": 31, "PBEsol": 5}}, "VASP's_error_in_b_in_HSE06_percent": -2}}, "¹⁴N": {"I": "1", "γ/2π_MHz/T": 3.078, "Q_barn": 0.02044, "natural_abundance_percent": 99.632, "tests_on_radicals": {"with s-like spin": {"all_electron_a_in_HSE06_MHz": 127, "VASP's_error_percent": {"HSE06": 2, "r²SCAN": 13, "PBEsol": 5}}, "with pure p spin": {"all_electron_a_in_HSE06_MHz": 26.2, "VASP's_error_percent": {"HSE06": 6, "r²SCAN": 67, "PBEsol": 22}}, "VASP's_error_in_b_in_HSE06_percent": 3}}}, "about_the_shells": "No symmetry was imposed on the runs. The approximate point group has those of the crystal's operations that keep the nearby atoms within 0.07 Å (0.2 Å in a flexible network, if its bonds match), and the main spins and their couplings within 15%, in HSE06 or on a mesh if one was run. Spins and tensors are averaged over it, since the supercell and its k-point often have less symmetry than the defect. Where they split like nuclei by more than that, the group found is too low. A shell is the nuclei of one element that lie about as far from the defect's middle and whose principal values match within about 5% of the largest, by symmetry or by chance. Its values are their mean, and its place, neighbours and axis are those of one of them. Only the defect's own atoms, those with the most spin and the most strongly coupled are given, and none that lies nearly as close to the defect's image in the next cell. The values are for one frozen structure, whose spin can be gathered on fewer atoms than ESR finds. A real centre that hops or tunnels between like distortions shows their average, and one on another of the host's sites may differ.", "approximate_point_group": "Cs", "shells": [{"nucleus": "⁵⁵Mn", "count": 1, "role": "the defect's own and the one with the most spin in HSE06", "place_Å": "0.00 0.94 -1.32", "neighbours": "4 N at 1.74 to 1.83 Å", "spin_on_each_atom": {"HSE06": 2.21, "DD-PBE0": 2.064, "r²SCAN": 1.959, "PBEsol": 1.758, "PBEsol on the mesh": 1.744}, "spin_in_its_sphere_in_HSE06": {"s": 0.016, "p": -0.006, "d": 2.172}, "isotropic_a_MHz": {"HSE06": -71.6, "DD-PBE0": -76.9, "r²SCAN": -56.7, "PBEsol": -82.3, "PBEsol on the mesh": -81.7}, "core's_part_of_a_in_HSE06_MHz": -272, "axial_b_MHz": {"HSE06": -15.1, "DD-PBE0": -14.6, "r²SCAN": -13.2, "PBEsol": -13.4, "PBEsol on the mesh": -13.7}, "principal_values_in_HSE06_MHz": [-102, -71.5, -41.7], "quadrupole_coupling_eQVzz/h_MHz": {"HSE06": 15.8, "DD-PBE0": 15.0, "r²SCAN": 14.6, "PBEsol": 12.7, "PBEsol on the mesh": 13.0}, "η_in_HSE06": 0.66}, {"nucleus": "¹¹¹Cd", "count": 1, "role": "the defect's own", "place_Å": "0.00 -0.94 1.32", "from_the_nearest_atom_with_the_most_spin_Å": 3.24, "neighbours": "4 N at 2.15 to 2.28 Å", "spin_on_each_atom": {"HSE06": 0.004, "DD-PBE0": 0.005, "r²SCAN": 0.005, "PBEsol": 0.008, "PBEsol on the mesh": 0.008}, "spin_in_its_sphere_in_HSE06": {"s": 0.003, "p": 0.003, "d": -0.001}, "isotropic_a_MHz": {"HSE06": -30.0, "DD-PBE0": -24.8, "r²SCAN": -23.3, "PBEsol": -18.4, "PBEsol on the mesh": -17.7}, "axial_b_MHz": {"HSE06": -1.28, "DD-PBE0": -1.73, "r²SCAN": -1.9, "PBEsol": -2.84, "PBEsol on the mesh": -2.79}, "principal_values_in_HSE06_MHz": [-32.6, -28.9, -28.5], "axis_of_b_in_HSE06": "0.00 0.90 -0.44"}, {"nucleus": "⁶⁹Ga", "count": 2, "place_Å": "1.65 1.88 1.29", "from_the_nearest_atom_with_the_most_spin_Å": 3.22, "neighbours": "4 N at 1.92 to 2.01 Å", "spin_on_each_atom": {"HSE06": 0.009, "DD-PBE0": 0.01, "r²SCAN": 0.011, "PBEsol": 0.012, "PBEsol on the mesh": 0.012}, "spin_in_its_sphere_in_HSE06": {"s": 0.003, "p": 0.006}, "isotropic_a_MHz": {"HSE06": 27.8, "DD-PBE0": 25.3, "r²SCAN": 28.5, "PBEsol": 25.6, "PBEsol on the mesh": 25.3}, "axial_b_MHz": {"HSE06": 1.93, "DD-PBE0": 2.19, "r²SCAN": 2.4, "PBEsol": 2.84, "PBEsol on the mesh": 2.79}, "principal_values_in_HSE06_MHz": [31.7, 26.0, 25.7], "axis_of_b_in_HSE06": "0.72 0.43 0.55", "quadrupole_coupling_eQVzz/h_MHz": {"HSE06": 29.0, "DD-PBE0": 28.8, "r²SCAN": 27.7, "PBEsol": 27.6, "PBEsol on the mesh": 27.7}, "η_in_HSE06": 0.24}, {"nucleus": "⁶⁹Ga", "count": 2, "place_Å": "1.57 3.71 -1.27", "from_the_nearest_atom_with_the_most_spin_Å": 3.19, "neighbours": "4 N at 1.92 to 2.02 Å", "spin_on_each_atom": {"HSE06": 0.008, "DD-PBE0": 0.009, "r²SCAN": 0.009, "PBEsol": 0.01, "PBEsol on the mesh": 0.01}, "spin_in_its_sphere_in_HSE06": {"s": 0.003, "p": 0.006}, "isotropic_a_MHz": {"HSE06": 27.7, "DD-PBE0": 26.1, "r²SCAN": 28.7, "PBEsol": 27.9, "PBEsol on the mesh": 27.5}, "axial_b_MHz": {"HSE06": 1.91, "DD-PBE0": 2.06, "r²SCAN": 2.19, "PBEsol": 2.5, "PBEsol on the mesh": 2.48}, "principal_values_in_HSE06_MHz": [31.5, 25.9, 25.6], "axis_of_b_in_HSE06": "0.15 0.94 0.32", "quadrupole_coupling_eQVzz/h_MHz": {"HSE06": 23.6, "DD-PBE0": 23.4, "r²SCAN": 22.5, "PBEsol": 22.3, "PBEsol on the mesh": 22.2}, "η_in_HSE06": 0.2}, {"nucleus": "⁶⁹Ga", "count": 2, "place_Å": "-3.20 0.88 -1.28", "from_the_nearest_atom_with_the_most_spin_Å": 3.2, "neighbours": "4 N at 1.92 to 2.03 Å", "spin_on_each_atom": {"HSE06": 0.008, "DD-PBE0": 0.008, "r²SCAN": 0.009, "PBEsol": 0.01, "PBEsol on the mesh": 0.01}, "spin_in_its_sphere_in_HSE06": {"s": 0.003, "p": 0.006}, "isotropic_a_MHz": {"HSE06": 27.0, "DD-PBE0": 25.7, "r²SCAN": 28.8, "PBEsol": 28.8, "PBEsol on the mesh": 28.4}, "axial_b_MHz": {"HSE06": 1.87, "DD-PBE0": 2.06, "r²SCAN": 2.24, "PBEsol": 2.56, "PBEsol on the mesh": 2.58}, "principal_values_in_HSE06_MHz": [30.8, 25.3, 25.0], "axis_of_b_in_HSE06": "0.90 0.35 -0.27", "quadrupole_coupling_eQVzz/h_MHz": {"HSE06": 25.8, "DD-PBE0": 25.6, "r²SCAN": 24.6, "PBEsol": 24.3, "PBEsol on the mesh": 24.2}, "η_in_HSE06": 0.19}, {"nucleus": "⁶⁹Ga", "count": 2, "place_Å": "1.66 -1.86 -1.28", "from_the_nearest_atom_with_the_most_spin_Å": 3.26, "neighbours": "4 N at 1.88 to 2.05 Å", "spin_on_each_atom": {"HSE06": 0.007, "DD-PBE0": 0.007, "r²SCAN": 0.008, "PBEsol": 0.008, "PBEsol on the mesh": 0.008}, "spin_in_its_sphere_in_HSE06": {"s": 0.003, "p": 0.005, "d": -0.001}, "isotropic_a_MHz": {"HSE06": 24.9, "DD-PBE0": 22.8, "r²SCAN": 25.4, "PBEsol": 23.2, "PBEsol on the mesh": 22.0}, "axial_b_MHz": {"HSE06": 1.57, "DD-PBE0": 1.69, "r²SCAN": 1.84, "PBEsol": 2.07, "PBEsol on the mesh": 2.09}, "principal_values_in_HSE06_MHz": [28.0, 23.4, 23.2], "axis_of_b_in_HSE06": "0.73 -0.63 0.27", "quadrupole_coupling_eQVzz/h_MHz": {"HSE06": 29.0, "DD-PBE0": 28.7, "r²SCAN": 27.6, "PBEsol": 27.2, "PBEsol on the mesh": 27.2}, "η_in_HSE06": 0.37}, {"nucleus": "⁶⁹Ga", "count": 1, "place_Å": "0.00 -0.90 -3.91", "from_the_nearest_atom_with_the_most_spin_Å": 3.18, "neighbours": "4 N at 1.93 to 2.04 Å", "spin_on_each_atom": {"HSE06": 0.006, "DD-PBE0": 0.007, "r²SCAN": 0.007, "PBEsol": 0.008, "PBEsol on the mesh": 0.008}, "spin_in_its_sphere_in_HSE06": {"s": 0.003, "p": 0.005, "d": -0.001}, "isotropic_a_MHz": {"HSE06": 24.7, "DD-PBE0": 23.2, "r²SCAN": 26.1, "PBEsol": 24.5, "PBEsol on the mesh": 22.4}, "axial_b_MHz": {"HSE06": 1.43, "DD-PBE0": 1.53, "r²SCAN": 1.66, "PBEsol": 1.82, "PBEsol on the mesh": 1.88}, "principal_values_in_HSE06_MHz": [27.6, 23.4, 23.2], "axis_of_b_in_HSE06": "0.00 0.24 0.97", "quadrupole_coupling_eQVzz/h_MHz": {"HSE06": 26.0, "DD-PBE0": 25.8, "r²SCAN": 24.9, "PBEsol": 24.3, "PBEsol on the mesh": 24.4}, "η_in_HSE06": 0.03}, {"nucleus": "¹⁴N", "count": 1, "place_Å": "0.00 1.14 0.41", "from_the_nearest_atom_with_the_most_spin_Å": 1.74, "neighbours": "1 Mn at 1.74 Å, 2 Ga at 2.01 Å and 1 Cd at 2.28 Å", "spin_on_each_atom": {"HSE06": -0.06, "DD-PBE0": -0.023, "r²SCAN": 0.001, "PBEsol": 0.044, "PBEsol on the mesh": 0.044}, "spin_in_its_sphere_in_HSE06": {"s": -0.004, "p": -0.058}, "isotropic_a_MHz": {"HSE06": -3.92, "DD-PBE0": -2.94, "r²SCAN": -1.37, "PBEsol": -1.45, "PBEsol on the mesh": -1.47}, "core's_part_of_a_in_HSE06_MHz": 1.99, "axial_b_MHz": {"HSE06": -2.21, "DD-PBE0": -1.96, "r²SCAN": -1.73, "PBEsol": -1.48, "PBEsol on the mesh": -1.51}, "principal_values_in_HSE06_MHz": [-8.34, -2.07, -1.37], "axis_of_b_in_HSE06": "0.00 0.12 0.99", "quadrupole_coupling_eQVzz/h_MHz": {"HSE06": 1.16, "DD-PBE0": 1.01, "r²SCAN": 0.9, "PBEsol": 0.54, "PBEsol on the mesh": 0.54}, "η_in_HSE06": 0.1}], "agreement_between_methods": {"about": "Each is against HSE06. The overlap is 1 − Σ|s − s′|/Σ(|s| + |s′|) over all atoms, and is 1 where their spins are the same. The counts and the mean are over the shells above that have a principal value of 5 MHz or more in HSE06, and the mean is of the changes' sizes, in the principal value whose axis lies nearest to that of HSE06's largest.", "DD-PBE0": {"overlap_of_the_atoms'_spins": 0.94, "shells_with_the_same_sign_of_a": "8 of 8", "same_strongest_shell": true, "mean_change_in_the_largest_principal_value_percent": 7}, "r²SCAN": {"overlap_of_the_atoms'_spins": 0.9, "shells_with_the_same_sign_of_a": "8 of 8", "same_strongest_shell": true, "mean_change_in_the_largest_principal_value_percent": 13}, "PBEsol": {"overlap_of_the_atoms'_spins": 0.81, "shells_with_the_same_sign_of_a": "8 of 8", "same_strongest_shell": true, "mean_change_in_the_largest_principal_value_percent": 13}}, "host_crystal": {"space_group": "P6_3mc", "primitive_cell_Å": ["3.1839 0.0000 0.0000", "-1.5920 2.7574 0.0000", "0.0000 0.0000 5.1846"], "supercell_matrix": [[3, -1, 1], [-2, -3, 2], [1, -2, -2]], "nearest_image_Å": 12.6}, "run_times": ["a rough start in PBEsol or PBEsol+U, an HSE06 relaxation, and the couplings in HSE06 and then in the three other methods, and in PBEsol on a mesh, in VASP (156 atoms): 10,269 s on 32 vCPUs (AMD EPYC)."]}